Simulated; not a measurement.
{"formula": "Co2MnSb", "space_group": "Fm-3m", "property": "shifts of the vibrations at Γ with pressure", "method": {"name": "harmonic modes at Γ, from force constants by displacements in r²SCAN, in cells with 2% less and more volume, with the shape and atoms relaxed, in the same magnetic order", "program": "The DFT code, with our own scripts for the modes and their slopes", "known_error": "In our only test on a metal, Sb, the slope was nearly twice the measured one, while in 14 insulators without moments, half of 62 measured slopes, all under 10 cm⁻¹ per GPa, were met within 0.4."}, "notes": ["A Grüneisen parameter is −d ln ν/d ln V, and a slope is that times the frequency over the bulk modulus, both at zero pressure and 0 K.", "In our tests on 20 non-magnetic metals in r²SCAN, 1.5 times the k-points along each axis changed the highest line's Grüneisen parameter by 3% or less in 18, and by 10 and 14% in the other two.", "In our tests, two codes' Grüneisen parameters differed by up to 0.15 for lines above 170 cm⁻¹, and mostly by up to 0.4 for those from 90 to 150, and none under 90 was compared.", "The k-points can move a metal's low modes far: in our tests a denser mesh raised one by half in one metal, and made a large imaginary one real in another.", "The values leave out spin–orbit coupling.", "The remaining notes are on the crystal's structure and ground state.", "r²SCAN can give a metal moments that are too large, or that the real one lacks, and can choose the wrong order."], "caution": "Some of these results are doubtful; see the notes after them.", "values": {"highest_mode_slope_cm-1_per_GPa": 2.8, "highest_mode_gruneisen_parameter": 2.14, "least_gruneisen_parameter_of_modes_from_50_cm-1": 2.05, "modes": [{"frequency_cm-1": 199, "symmetry": "T1u", "allowed_in": "infrared", "gruneisen_parameter": 2.05, "slope_cm-1_per_GPa": 2.2, "kinetic_energy_and_motion": "Sb 48%, Mn 47%"}, {"frequency_cm-1": 226, "symmetry": "T2g", "allowed_in": "Raman", "gruneisen_parameter": 2.08, "slope_cm-1_per_GPa": 2.6, "kinetic_energy_and_motion": "Co 100%"}, {"frequency_cm-1": 240, "symmetry": "T1u", "allowed_in": "infrared", "gruneisen_parameter": 2.14, "slope_cm-1_per_GPa": 2.8, "kinetic_energy_and_motion": "Co 54%, Mn 35%"}], "bulk_modulus_GPa": 181}, "structure": {"cell": {"a": 5.973}, "sites": [["Co", "8c", 0.25, 0.25, 0.25], ["Mn", "4a", 0, 0, 0], ["Sb", "4b", 0.5, 0.5, 0.5]], "relaxed_in": "r²SCAN", "starting_structure": "a calculated one from the Materials Project"}, "ground_state": {"method": "r²SCAN", "program": "dft", "energy_above_hull_meV_per_atom": 0, "magnetic_order": "ferromagnetic"}, "notes_on_the_results": {"notes": ["If it's really a metal, free electrons largely hide the infrared lines.", "A separate calculation of its harmonic spectrum, by frozen waves, found no imaginary mode at its own wavevectors."]}, "run_times": {"this_property": ["r²SCAN relaxation in a fixed cell, 3 runs (4 atoms, 16×16×16 k-mesh, spin-polarised, 1 step): 7 to 8 s each on 16 vCPUs (AMD EPYC), summing to 23 s.", "r²SCAN finite-difference Γ-point phonons with their ground state, 3 runs (4 atoms, 16×16×16 k-mesh, spin-polarised): 83 s to 2.0 min each on 16 vCPUs (AMD EPYC), summing to 4.9 min.", "Together these used 85 vCPU-minutes."]}}